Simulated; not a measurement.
{"reaction": "[Ge(HPO₄)(OH)₄]²⁻ + H₃PO₄ ⇌ [Ge(HPO₄)(H₂PO₄)(OH)₃(H₂O)]²⁻", "what": "Exchange of hydroxide, oxide or water for H₃PO₄, to give Ge(IV) with 2 × phosphate, at a net charge of −2", "ligand": {"name": "phosphate", "as_a_neutral_molecule": "H₃PO₄", "SMILES_without_its_movable_protons,_and_with_its_donors_numbered": "[O-:1]P([O-:2])([O-:3])=[O:4]"}, "about": "An equilibrium in water at 25 °C and infinite dilution, of the sort that decides what wet etches, cleans and polishes dissolve and keep in solution. A complex here has one central atom, and is given in its lowest form found, with whatever number of bound waters that has. Ions and ligands are crossed to fill series, so many of these species would really precipitate, polymerise or react further, or form too slowly to be seen, and none of that is considered.", "series": ["Exchange of hydroxide, oxide or water for H₃PO₄, to give M(IV) with 2 × phosphate, at a net charge of −2", "Exchange of hydroxide, oxide or water for L, with a charge of 0, to give Ge(IV) with 2 × L, at a net charge of −2", "Exchange of hydroxide, oxide or water for H₃PO₄, to give Ge(IV) with n × phosphate, at a net charge of −2", "Exchange of hydroxide, oxide or water for H₃PO₄, to give Ge(IV) with 2 × phosphate, at a net charge of q"], "method": {"solvent": "There are two models of the water, both inside a continuum. The fuller one gives each solute 12 explicit outer waters, beyond any that are bound to its centre. The other has no outer waters. The continuum has no hydrogen bonds, and hydrates small or highly charged ions too weakly, so without outer waters a reaction that neutralises charge is often too favourable by many powers of ten.", "structures": "The learned potential OrbMol-v2, with a cheap continuum and corrections from DFT, searched the number of bound waters, the donors, the protons' places, the shape and the conformation. The lowest forms were then relaxed in B3LYP-D4 by PySCF, in C-PCM water with SMD's radii, with def2-SVP on H to F, def2-TZVP on heavier atoms (less the main groups' f functions), and diffuse functions on N, chalcogens and halogens. They were ranked by their free energy in ωB97M-V, the main method, less 8 kJ/mol for each bound water, which is our estimate of its gain from outer waters. The lowest was given outer waters, as were any close second and any likely form with one or two more bound waters, which may last only among outer ones. The lowest of those was then taken, by that method and the potential's vibrations, or by DFT's own where those were in doubt. It's used in every method. The model with no outer waters uses the form from which that cluster was begun, which needn't be its own lowest. Except under its clusters, a species is described below as it is with no outer waters.", "outer_waters": "The learned potential searched about 250 arrangements of the outer waters on that form, and B3LYP-D4 relaxed the whole of the likeliest cluster in which the solute keeps its protons and ligands. Its vibrations are from one-sided differences of DFT's forces, less the potential's estimate of their anharmonic error. A solute X has the chemical potential of X(H₂O)₁₂, less that of (H₂O)₁₂ at a twelfth of the liquid's concentration. One minimum so stands for the liquid's many arrangements. Bound waters may come off as it relaxes, which leaves more than 12 outer ones, and those further ones are subtracted at water's own chemical potential. The solute's conformation isn't searched again among the waters, so it may keep an inner hydrogen bond that they would really open. A free ligand, or an ion with only water's ligands, usually has the mean of two or three independent searches. Any CCSD(T) value with outer waters is ωB97M-V's, plus what CCSD(T) changes in the reaction without them, in which each proton is for this counted as H₃O⁺ less H₂O. There is none if a species has another form among the waters.", "free_energies": "All methods share the terms for nuclear motion: a rigid rotor with B3LYP-D4's unscaled harmonic vibrations, from differences of its forces, with Grimme's free-rotor entropy for modes under about 100 cm⁻¹. Small imaginary wavenumbers, which waters' nearly free turns often give, count as real. The terms include the spin's multiplicity and the symmetry number, which for a complex and its clusters is that of its donors on the nearest ideal polyhedron, halved if it's chiral and its ligand isn't. A linear complex has the whole molecule's, if that is larger. Other forms, conformers and orbital degeneracy aren't counted. Solutes are at 1 mol/L, and water is the pure liquid.", "energies": "Final energies are single points by PySCF, in the def2-TZVPD basis with density fitting, in SMD's continuum of water at 25 °C, with SMD18's radii for Br and I and at least 2 Å for each metal. Elements past Kr have def2's scalar-relativistic core potentials, and there is no other relativity, no spin–orbit coupling and no counterpoise correction. The second continuum is C-PCM, with 1.2 times the van der Waals radii (1.32 Å for H, and at least 2.4 Å for metals) and no surface tensions. The values in a vacuum are on the same structures. There most ions with two or more negative charges don't bind their last electrons, which only the basis holds in.", "water": "With outer waters, a water molecule's chemical potential is the step from (H₂O)₁₂ to (H₂O)₁₃, by the means of about 16 searches of each. Without them, it's that of one molecule in the continuum, at 55.34 mol/L.", "properties": "Charges, spins and Wiberg's bond orders are of ωB97M-V's orbitals in SMD, in intrinsic atomic orbitals that are built on the free atoms' Hartree–Fock orbitals. The frontier levels are that calculation's too, where the lowest empty one is often a diffuse state, and the dipole is about the centre of mass.", "tests": "Of 464 species that were searched again with twice the starts, 13 came out over 14 kJ/mol lower with outer waters, which is 2.5 powers of ten in a constant, and 13 as much higher. The largest fall was 25 kJ/mol. Of 925 searches of outer waters on ions that had several, 1 ended over 25 kJ/mol above their middle one, or the lower of two. Such a stray is left out, but wouldn't be noticed in a complex with a ligand, which nearly always has only one. In 189 reactions with no outer waters, ωB97M-V/def2-QZVPPD was 2.9 kJ/mol from the main method on average (4.2% of their free energies' mean size). In 189 reactions with no outer waters, ωB97M-V by Psi4 was 0.9 kJ/mol from the main method on average (1.3% of their free energies' mean size).", "runs": "The runs below include those on rival forms, whose warnings needn't apply to the forms that are used."}, "results": [{"model": "with 12 outer waters", "equation": "[Ge(HPO₄)(OH)₄]²⁻ + H₃PO₄ ⇌ [Ge(HPO₄)(H₂PO₄)(OH)₃(H₂O)]²⁻", "known_error": "We found too few measured constants of this sort to check it. As a rough guide, this is the check of our binding constants. Against 553 binding constants that were measured, or follow from measured constants, ωB97M-V's values with 12 outer waters were 2.5 powers of ten off on average (50% of their mean size), with a mean error of +1.8.", "scatter": "Independent searches of one solute's outer waters scatter by about 6 kJ/mol, which here is a standard deviation of about 1.5 in the value.", "log₁₀ K of exchange": {"ωB97M-V": 6.3, "PBE0-D3(BJ)": 4.1, "r²SCAN-D4": 5.3}, "agreement": "The 3 methods agree in sign, and span 2.2, or 35% of ωB97M-V's value. They share the structures and the model of the water, whose errors aren't in that spread."}, {"model": "with no outer waters", "equation": "[Ge(HPO₄)(OH)₄]²⁻ + H₃PO₄ ⇌ [Ge(HPO₄)(H₂PO₄)(OH)₃(H₂O)]²⁻", "known_error": "We found too few measured constants of this sort to check it. As a rough guide, this is the check of our binding constants. Against 553 binding constants that were measured, or follow from measured constants, ωB97M-V's values with no outer waters were 9.3 powers of ten off on average (185% of their mean size), with a mean error of +9.3.", "log₁₀ K of exchange": {"ωB97M-V": 6.8, "PBE0-D3(BJ)": 7.6, "r²SCAN-D4": 8.6, "LC-ωPBE-D3(BJ)": 7.1}, "agreement": "The 4 methods agree in sign, and span 1.8, or 26% of ωB97M-V's value. They share the structures and the model of the water, whose errors aren't in that spread.", "in_another_continuum": {"ωB97M-V in C-PCM": 8.6}}], "free_energy's_parts_kJ_per_mol": {"ωB97M-V energy in a vacuum": -219.1, "ωB97M-V SMD solvation": 126.5, "B3LYP-D4 nuclear motion, with spin and symmetry": 53.9, "total with no outer waters": -38.7, "ωB97M-V change to the model with outer waters": 2.6, "total with 12 outer waters": -36.1}, "species": [{"species": "[Ge(HPO₄)(OH)₄]²⁻", "spin": "singlet", "coordination_number": 5, "shape": "trigonal bipyramidal", "opposite_each_other": ["OH and phosphoryl O of HPO₄"], "bonds_to_the_centre": [{"donor": "phosphoryl O of HPO₄", "B3LYP-D4_lengths_Å": [1.953], "ωB97M-V_bond_orders": [0.48]}, {"donor": "OH", "B3LYP-D4_lengths_Å": [1.808, 1.812, 1.834, 1.875], "ωB97M-V_bond_orders": [0.72, 0.71, 0.66, 0.61]}], "ωB97M-V_charges_e": {"Ge": 1.7, "HPO₄": -1.63, "OH, on average": -0.52}, "the_ligands'_movable_protons_are_on": {"phosphoryl O": 1}, "most_positive_proton": {"on": "O", "ωB97M-V_charge_e": 0.404, "B3LYP-D4_bond_length_Å": 0.97}, "ωB97M-V_levels_eV": {"highest filled": -9.662, "lowest empty": 0.757}, "ωB97M-V_dipole_D": 14.25, "ωB97M-V_SMD_solvation_energy_kJ_per_mol": -857.7, "B3LYP-D4_zero_point_energy_kJ_per_mol": 217.9, "symmetry_number": 3, "searched": {"relaxations by the learned potential": 440, "constitutions ranked by DFT": 33, "forms that DFT began to relax": 10}, "other_forms": [{"form": "[Ge(PO₄)(OH)₃]²⁻", "spin": "singlet", "shape": "trigonal bipyramidal", "donors": {"phosphoryl O of PO₄": 2, "OH": 3}, "free_energy_above_it_with_no_outer_waters_kJ_per_mol": {"ωB97M-V": 5.4, "PBE0-D3(BJ)": 5.7, "r²SCAN-D4": 10.9, "LC-ωPBE-D3(BJ)": 2.3}}, {"form": "[Ge(HPO₄)(OH)₄(H₂O)]²⁻", "spin": "singlet", "shape": "octahedral", "donors": {"phosphoryl O of HPO₄": 1, "OH": 4, "H₂O": 1}, "the_ligands'_movable_protons_are_on": {"phosphoryl O": 1}, "free_energy_above_it_with_no_outer_waters_kJ_per_mol": {"ωB97M-V": 26.8, "PBE0-D3(BJ)": 28.9, "r²SCAN-D4": 21.6, "LC-ωPBE-D3(BJ)": 31.8}}], "its_clusters_with_outer_waters": [{"hydrogen_bonds_given_to_the_outer_waters": 2, "hydrogen_bonds_taken_from_them": 9, "ωB97M-V_charge_on_them_e": -0.53, "B3LYP-D4_bonds_to_the_centre_Å": {"phosphoryl O of HPO₄": [1.955], "OH": [1.813, 1.814, 1.825, 1.87]}, "ωB97M-V_chemical_potential_less_that_with_no_outer_waters_kJ_per_mol": -13.1}]}, {"species": "H₃PO₄", "spin": "singlet", "the_ligands'_movable_protons_are_on": {"phosphoryl O": 3}, "most_positive_proton": {"on": "O", "ωB97M-V_charge_e": 0.447, "B3LYP-D4_bond_length_Å": 0.974}, "ωB97M-V_most_negative_donor's_charge_e": -1.07, "ωB97M-V_levels_eV": {"highest filled": -11.411, "lowest empty": 0.732}, "ωB97M-V_dipole_D": 5.22, "ωB97M-V_SMD_solvation_energy_kJ_per_mol": -77.8, "B3LYP-D4_zero_point_energy_kJ_per_mol": 125.3, "symmetry_number": 1, "searched": {"relaxations by the learned potential": 176, "constitutions ranked by DFT": 1, "forms that DFT began to relax": 5}, "its_clusters_with_outer_waters": [{"hydrogen_bonds_given_to_the_outer_waters": 3, "hydrogen_bonds_taken_from_them": 3, "ωB97M-V_charge_on_them_e": 0.23, "ωB97M-V_chemical_potential_less_that_with_no_outer_waters_kJ_per_mol": -22.8}, {"hydrogen_bonds_given_to_the_outer_waters": 3, "hydrogen_bonds_taken_from_them": 5, "ωB97M-V_charge_on_them_e": 0.2, "ωB97M-V_chemical_potential_less_that_with_no_outer_waters_kJ_per_mol": -31.6}, {"hydrogen_bonds_given_to_the_outer_waters": 3, "hydrogen_bonds_taken_from_them": 4, "ωB97M-V_charge_on_them_e": 0.23, "ωB97M-V_chemical_potential_less_that_with_no_outer_waters_kJ_per_mol": -32.0}]}, {"species": "[Ge(HPO₄)(H₂PO₄)(OH)₃(H₂O)]²⁻", "spin": "singlet", "coordination_number": 6, "shape": "octahedral", "opposite_each_other": ["H₂O and OH", "OH and phosphoryl O of HPO₄", "OH and phosphoryl O of H₂PO₄"], "bonds_to_the_centre": [{"donor": "phosphoryl O of HPO₄", "B3LYP-D4_lengths_Å": [1.918], "ωB97M-V_bond_orders": [0.51]}, {"donor": "phosphoryl O of H₂PO₄", "B3LYP-D4_lengths_Å": [1.937], "ωB97M-V_bond_orders": [0.48]}, {"donor": "OH", "B3LYP-D4_lengths_Å": [1.847, 1.852, 1.882], "ωB97M-V_bond_orders": [0.64, 0.64, 0.57]}, {"donor": "H₂O", "B3LYP-D4_lengths_Å": [2.09], "ωB97M-V_bond_orders": [0.35]}], "ωB97M-V_charges_e": {"Ge": 1.68, "HPO₄": -1.35, "H₂PO₄": -0.92, "OH, on average": -0.51, "H₂O": 0.11}, "the_ligands'_movable_protons_are_on": {"phosphoryl O": 3}, "most_positive_proton": {"on": "O", "ωB97M-V_charge_e": 0.426, "B3LYP-D4_bond_length_Å": 0.972}, "ωB97M-V_levels_eV": {"highest filled": -10.107, "lowest empty": 0.719}, "ωB97M-V_dipole_D": 15.95, "ωB97M-V_SMD_solvation_energy_kJ_per_mol": -809.0, "B3LYP-D4_zero_point_energy_kJ_per_mol": 348.7, "symmetry_number": 0.5, "searched": {"relaxations by the learned potential": 308, "constitutions ranked by DFT": 32, "forms that DFT began to relax": 9}, "other_forms": [{"form": "[Ge(HPO₄)(H₂PO₄)(OH)₃]²⁻", "spin": "singlet", "shape": "trigonal bipyramidal", "donors": {"phosphoryl O of HPO₄": 1, "phosphoryl O of H₂PO₄": 1, "OH": 3}, "the_ligands'_movable_protons_are_on": {"phosphoryl O": 3}, "free_energy_above_it_with_no_outer_waters_kJ_per_mol": {"ωB97M-V": -12.2, "PBE0-D3(BJ)": -11.6, "r²SCAN-D4": -3.7, "LC-ωPBE-D3(BJ)": -13.5}}, {"form": "[Ge(HPO₄)₂(OH)₂]²⁻", "spin": "singlet", "shape": "tetrahedral", "donors": {"phosphoryl O of HPO₄": 2, "OH": 2}, "the_ligands'_movable_protons_are_on": {"phosphoryl O": 2}, "free_energy_above_it_with_no_outer_waters_kJ_per_mol": {"ωB97M-V": -16.3, "PBE0-D3(BJ)": -20.2, "r²SCAN-D4": -3.7, "LC-ωPBE-D3(BJ)": -24.9}}], "B3LYP-D4_harmonic_wavenumbers_cm⁻¹": "36 53 74 118 156 166 173 195 200 210 215 230 247 257 259 267 277 285 300 336 340 348 384 407 418 447 472 482 492 513 525 536 547 558 577 599 741 821 870 880 880 912 921 928 964 986 996 1012 1040 1100 1151 1176 1308 1348 1598 2624 2698 2722 3764 3771 3790 3802 3806", "B3LYP-D4_atoms_Å": "Ge 0.000 0.000 0.000; O 0.348 1.865 -0.286; P 1.191 2.673 -1.323; O 0.346 3.175 -2.469; O 2.432 1.888 -1.703; O 1.619 4.015 -0.532; O -0.326 -0.196 -1.899; P -1.450 0.206 -2.882; O -1.934 -0.896 -3.755; O -2.613 0.843 -2.011; O -0.904 1.374 -3.798; O -1.782 0.490 0.359; O 0.651 0.125 1.729; O 1.957 -0.372 -0.635; O -0.253 -1.823 0.155; H -0.416 2.114 -3.286; H 2.208 3.846 0.222; H -2.409 0.754 -1.008; H -2.241 -0.272 0.746; H 0.866 1.049 1.924; H 2.509 -0.491 0.155; H 2.292 0.480 -1.092; H -0.030 -2.094 1.057", "forms_compared_with_outer_waters": {"about": "Each is from its own search, and as DFT left it. Their free energies are by ωB97M-V and the learned potential's vibrations, and are unsure by about 10 kJ/mol. ", "forms": [{"form": "[Ge(HPO₄)(H₂PO₄)(OH)₃(H₂O)]²⁻", "spin": "singlet", "shape": "octahedral", "donors": {"phosphoryl O of HPO₄": 1, "phosphoryl O of H₂PO₄": 1, "OH": 3, "H₂O": 1}, "the_ligands'_movable_protons_are_on": {"phosphoryl O": 3}, "free_energy_kJ_per_mol": 0}, {"form": "[Ge(HPO₄)(H₂PO₄)(OH)₃]²⁻", "spin": "singlet", "shape": "trigonal bipyramidal", "donors": {"phosphoryl O of HPO₄": 1, "phosphoryl O of H₂PO₄": 1, "OH": 3}, "the_ligands'_movable_protons_are_on": {"phosphoryl O": 3}, "free_energy_kJ_per_mol": 10}]}, "its_clusters_with_outer_waters": [{"hydrogen_bonds_given_to_the_outer_waters": 3, "hydrogen_bonds_taken_from_them": 12, "ωB97M-V_charge_on_them_e": -0.45, "B3LYP-D4_bonds_to_the_centre_Å": {"phosphoryl O of HPO₄": [1.892], "phosphoryl O of H₂PO₄": [1.934], "OH": [1.854, 1.874, 1.881], "H₂O": [2.03]}, "ωB97M-V_chemical_potential_less_that_with_no_outer_waters_kJ_per_mol": -39.3}], "the_first_cluster's_B3LYP-D4_atoms_Å": "Ge 0.000 0.000 0.000; O 0.347 1.829 -0.335; P 1.130 2.681 -1.370; O 0.175 3.361 -2.338; O 2.215 1.845 -2.028; O 1.796 3.837 -0.491; O -0.866 -0.056 -1.728; P -2.116 0.620 -2.309; O -3.022 -0.339 -3.014; O -2.849 1.379 -1.132; O -1.663 1.741 -3.330; O -1.547 0.573 0.890; O 1.129 0.064 1.503; O 1.641 -0.468 -1.100; O -0.343 -1.819 0.101; H -0.963 2.379 -2.970; H 2.193 3.438 0.332; H -2.424 1.122 -0.226; H -2.114 -0.168 1.212; H 0.606 0.007 2.317; H 2.352 -0.876 -0.533; H 2.019 0.383 -1.507; H -0.165 -2.150 0.994; O 3.306 -1.353 0.809; H 3.236 -2.304 0.986; H 2.573 -0.935 1.326; O 2.138 0.855 -4.575; H 1.717 -0.021 -4.428; H 2.197 1.233 -3.665; O -1.726 3.215 1.766; H -1.802 3.644 0.885; H -1.649 2.258 1.550; O 2.527 2.419 1.684; H 3.433 2.225 1.967; H 2.064 1.543 1.599; O -2.103 4.162 -0.893; H -1.267 4.029 -1.393; H -2.572 3.320 -1.045; O -3.478 -1.321 1.467; H -3.328 -1.992 2.150; H -3.360 -1.800 0.610; O -1.534 -1.886 -4.682; H -2.165 -1.437 -4.065; H -1.944 -2.728 -4.927; O 0.894 3.355 -5.062; H 1.263 2.447 -5.078; H 0.651 3.469 -4.118; O -2.786 -2.504 -0.937; H -1.865 -2.295 -0.640; H -2.957 -1.881 -1.669; O 0.596 3.937 3.097; H 1.313 3.436 2.659; H -0.218 3.687 2.600; O 1.081 -1.626 -3.759; H 1.068 -1.345 -2.825; H 0.140 -1.753 -4.014; O -1.194 0.619 -5.990; H -1.292 -0.314 -5.711; H -1.306 1.111 -5.156"}], "run_times": ["a search by a learned potential (OrbMol-v2, with a cheap continuum), with single points and forces by B3LYP-D4 in C-PCM water in PySCF, 3 runs (18 to 23 atoms): 206 to 1,382 s each on 16 vCPUs (AMD EPYC, Intel Xeon).", "relaxation of the likeliest forms by B3LYP-D4 in C-PCM water, in PySCF, 2 runs (15 to 18 atoms): 109 to 393 s each on 8 vCPUs (AMD EPYC, Intel Xeon).", "a search by a learned potential (OrbMol-v2, with a cheap continuum), with single points by B3LYP-D4 in C-PCM water in PySCF, 2 runs (3 to 8 atoms): 18 to 64 s each on 8 vCPUs (AMD EPYC).", "relaxation of the likeliest forms by B3LYP-D4 in C-PCM water, in PySCF, 2 runs (3 to 8 atoms): 17 to 136 s each on 4 vCPUs (AMD EPYC).", "vibrations by B3LYP-D4 in C-PCM water, in PySCF, 2 runs (3 to 8 atoms): 5 to 113 s each on 4 vCPUs (AMD EPYC).", "def2-TZVPD single points in PySCF, in four functionals in SMD water, and in ωB97M-V also in C-PCM and a vacuum, 11 runs (3 to 18 atoms): 11 to 1,077 s each on 4 vCPUs (AMD EPYC, Intel Xeon).", "vibrations by B3LYP-D4 in C-PCM water, in PySCF, 6 runs (12 to 23 atoms): 152 to 1,076 s each on 16 vCPUs (AMD EPYC, Intel Xeon).", "a search for forms with more bound waters by a learned potential (OrbMol-v2, with a cheap continuum), with single points by B3LYP-D4 in C-PCM water in PySCF (18 atoms): 53 s on 8 vCPUs (AMD EPYC).", "a search of outer waters by a learned potential (OrbMol-v2, with a cheap continuum), 6 runs (44 to 59 atoms): 629 to 1,523 s each on 32 vCPUs (AMD EPYC, Intel Xeon).", "relaxation with outer waters by B3LYP-D4 in C-PCM water, in PySCF, 4 runs (44 to 51 atoms): 554 to 2,084 s each on 16 vCPUs (AMD EPYC, Intel Xeon).", "vibrations with outer waters by B3LYP-D4 in C-PCM water, in PySCF, 9 runs (44 to 59 atoms): 1,465 to 3,958 s each on 32 vCPUs (AMD EPYC, Intel Xeon).", "def2-TZVPD single points in PySCF, in three functionals in SMD water, 3 runs (51 to 59 atoms): 711 to 1,664 s each on 32 vCPUs (AMD EPYC, Intel Xeon).", "def2-TZVPD single points in PySCF, in three functionals in SMD water, 3 runs (44 atoms): 518 to 603 s each on 16 vCPUs (Intel Xeon).", "relaxation of the likeliest forms by B3LYP-D4 in C-PCM water, in PySCF (23 atoms): 777 s on 16 vCPUs (AMD EPYC).", "def2-TZVPD single points in PySCF, in four functionals in SMD water, and in ωB97M-V also in C-PCM and a vacuum, 3 runs (20 to 23 atoms): 431 to 697 s each on 8 vCPUs (AMD EPYC, Intel Xeon).", "relaxation with outer waters by B3LYP-D4 in C-PCM water, in PySCF, 2 runs (56 to 59 atoms): 1,026 to 1,764 s each on 32 vCPUs (AMD EPYC)."]}